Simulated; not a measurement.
{"material": "amorphous Fe₆₉P₂₄Mo₇", "nominal_atomic_percent": {"Fe": 69.0, "Mo": 7.0, "P": 24.0}, "how_its_cells_were_made": "The learned potential PET-OMat-S 1.0 cooled 4 melts of about 100 atoms (starting temperature 1600 K) at 17 to 18 K/ps, with its pressure corrected to DFT's, to 45% of their starting temperature, and then to 300 K in a few ps. VASP, in r²SCAN at one k-point, with collinear spin from a ferromagnetic start, then relaxed each glass's atoms and volume at 0 K. So fast a quench leaves more disorder than a real glass has, and the composition may really crystallise or unmix.", "cell": "Number 1 of 4. One cell's values scatter about the glass's.", "atoms_in_the_cell": {"Fe": 69, "Mo": 7, "P": 24}, "structure": {"method": "A learned potential's quench, relaxed in r²SCAN by VASP.", "cubic_cell_side_angstrom": 10.666, "positions_angstrom": {"Fe": [[7.83, 0.61, 9.4], [5.62, 9.94, 6.71], [10.66, 3.79, 7.83], [9.55, 4.58, 1.17], [7.13, 7.55, 0.09], [0.77, 0.31, 3.97], [10.47, 10.04, 1.73], [6.84, 4.78, 6.62], [5.02, 8.36, 8.75], [4.66, 3.83, 6.6], [5.77, 4.01, 8.85], [1.49, 2.71, 3.55], [1.13, 10.31, 9.33], [9.35, 5.4, 6.41], [6.05, 1.25, 2.57], [0.52, 6.42, 4.74], [3.57, 0.94, 3.33], [10.13, 4.23, 3.99], [8.16, 0.8, 1.11], [3.02, 4.56, 8.46], [7.11, 6.2, 8.65], [9.37, 5.5, 9.6], [6.1, 2.13, 0.2], [5.23, 8.36, 4.74], [6.45, 7.4, 6.6], [0.98, 7.79, 2.46], [7.85, 6.19, 2.15], [7.77, 5.14, 4.42], [2.38, 2.92, 6.81], [9.59, 0.38, 5.64], [4.36, 9.4, 2.38], [8.0, 2.72, 3.54], [7.03, 4.97, 0.19], [10.11, 2.16, 1.91], [9.61, 1.61, 7.97], [5.3, 5.8, 4.95], [3.43, 9.65, 10.38], [9.43, 9.65, 10.18], [4.65, 1.52, 5.72], [7.82, 9.18, 5.49], [3.1, 7.04, 1.38], [0.41, 7.69, 9.25], [8.76, 0.25, 3.38], [7.22, 9.06, 8.44], [7.11, 1.03, 5.17], [6.84, 2.22, 7.59], [3.72, 2.8, 1.83], [0.95, 8.8, 5.38], [3.68, 7.99, 6.61], [0.48, 3.59, 10.18], [8.61, 2.89, 10.0], [10.39, 1.25, 10.4], [9.52, 7.47, 0.81], [0.82, 6.17, 0.59], [1.62, 6.61, 7.03], [2.66, 4.74, 0.22], [4.69, 6.07, 7.59], [1.74, 5.05, 2.7], [6.83, 9.51, 3.13], [2.84, 7.2, 9.47], [5.4, 0.31, 9.24], [5.46, 6.98, 2.34], [6.25, 9.93, 0.56], [1.06, 0.35, 6.68], [3.22, 9.93, 5.16], [4.89, 6.05, 10.08], [2.88, 5.24, 5.53], [3.86, 3.35, 4.2], [8.66, 2.97, 5.96]], "Mo": [[2.96, 7.37, 4.12], [9.78, 9.35, 7.55], [5.99, 4.14, 2.54], [1.98, 0.45, 1.34], [3.12, 2.08, 9.87], [9.31, 8.25, 3.55], [3.35, 10.54, 7.78]], "P": [[6.21, 3.25, 4.89], [8.29, 9.21, 1.51], [0.8, 4.39, 5.79], [4.57, 2.02, 7.96], [2.42, 1.41, 5.23], [1.33, 8.65, 0.37], [8.87, 7.65, 9.09], [8.3, 4.08, 8.13], [7.84, 3.06, 1.42], [10.2, 6.12, 2.7], [1.18, 1.83, 8.47], [1.02, 5.54, 9.07], [2.21, 9.47, 3.16], [3.94, 5.41, 3.07], [4.8, 4.01, 0.29], [1.55, 2.9, 1.29], [1.59, 8.84, 7.64], [7.87, 0.18, 7.14], [10.0, 2.04, 4.25], [7.06, 7.32, 4.08], [4.9, 8.08, 0.39], [5.32, 10.53, 4.37], [9.61, 7.64, 5.91], [4.4, 0.7, 0.9]]}}, "density": {"method": "The volume that VASP's r²SCAN gave after the learned potential's quench.", "known_error": "Against 31 measured amorphous metals it was 3% high on average, and its root-mean-square error in a change was 9%.", "g_per_cm3": 7.21}}